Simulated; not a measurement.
{"material": "amorphous B₀.₅Si₀.₅O₀.₃₉N₀.₉₁ on InGaAs₂", "family": "amorphous insulators on silicon, germanium and other cubic channels", "design": {"channel": "InGaAs2", "host": "Si", "guest": "B", "share": 0.5, "nitrogen": 0.7}, "what": "one cell of amorphous B₀.₅Si₀.₅O₀.₃₉N₀.₉₁", "formula": "B30N54O24Si30", "method": "Quenched from the melt with the learned potential PET-MAD, which also gave the vibrations, and relaxed with its cell in r²SCAN (our DFT code). The gap with vibrations is from one snapshot, so its difference from the gap at rest is noisy. A gap is at Γ. It passes over one filled level for every 20 anions, and up to as many empty ones that are spread over fewer than ten atoms. The optical permittivity is from r²SCAN in VASP.", "check_against_measurements": {"summary": "This method failed its check, against internal photoemission from one group on 12 channels and photoemission from seven groups on silicon. Between channels, a change in the insulator's conduction edge over the channel's valence edge was 0.68 eV off (root mean square), where 0.5 was allowed and predicting no change gives 0.70. A change of insulator was 0.69 eV off for electrons, against 0.64, and 0.87 for holes, against 0.92. Without silica, both were about twice as far off as predicting no change. Against internal photoemission, the conduction edges of insulators other than silica lay 0.5 eV too low on silicon, on average, and 0.5 eV too high on germanium. Barriers for holes were 0.7 eV too high on average, and Al₂O₃'s and HfO₂'s on silicon 0.9 to 2.3 eV too high. Nine of the alloy channels weren't compared, SiGe among them. The channel's gap, which the barrier for electrons subtracts, is unchecked, as are the density, the permittivity and the bonds.", "properties": {}}, "caveats": ["By our own rule, a cell is partly crystallised if its cations' strongest Bragg peak is over half a perfect crystal's. Glassy ones have 0.15 to 0.4 of it, and some lie between.", "The hybrid's gaps of these glasses can miss those of real films by about 2 eV either way. Silica's is 9.9 eV against a measured 8.9 (Afanas'ev and Stesmans, 2000)."], "quench_ps": 13.8, "partly_crystallised": false, "density_g_cm3": 2.294, "optical_permittivity_zz": 2.967, "gap_ev": {"r2scan": 3.957, "hse06": 4.883, "dielectric_dependent_pbe0": 6.414, "dielectric_dependent_pbe0_with_vibrations": 6.332}, "cations": {"B": {"anions_around": 2.967, "median_bond_angstrom": 1.447}, "Si": {"anions_around": 4.0, "median_bond_angstrom": 1.717}}, "largest_force_left_ev_angstrom": 0.025, "structure_from_learned_potential": {"lattice_angstrom": [[11.887, 0.0, 0.0], [0.0, 11.887, 0.0], [0.0, 0.0, 11.887]], "sites_fractional": [["O", 0.3881, 0.0335, 0.8323], ["Si", 0.0501, 0.6951, 0.6359], ["N", 0.2656, 0.7718, 0.6466], ["Si", 0.6238, 0.029, 0.0641], ["N", 0.8127, 0.0658, 0.51], ["N", 0.5616, 0.653, 0.5564], ["N", 0.2954, 0.2022, 0.1291], ["O", 0.8186, 0.1643, 0.3224], ["N", 0.8747, 0.8427, 0.5483], ["N", 0.6724, 0.9967, 0.2021], ["Si", 0.1399, 0.4078, 0.3587], ["N", 0.9498, 0.0758, 0.1862], ["Si", 0.5375, 0.0392, 0.2554], ["B", 0.196, 0.2685, 0.1663], ["B", 0.8581, 0.3232, 0.6946], ["Si", 0.8853, 0.1158, 0.6499], ["N", 0.0561, 0.7604, 0.2837], ["B", 0.3358, 0.4972, 0.4966], ["N", 0.9301, 0.4167, 0.6442], ["Si", 0.4256, 0.8979, 0.099], ["N", 0.8653, 0.9029, 0.8675], ["Si", 0.1473, 0.8555, 0.3097], ["Si", 0.0656, 0.1657, 0.4677], ["O", 0.5165, 0.7227, 0.8949], ["Si", 0.3853, 0.7284, 0.9413], ["Si", 0.081, 0.6283, 0.2528], ["B", 0.9949, 0.1718, 0.1239], ["N", 0.0121, 0.11, 0.8773], ["B", 0.4648, 0.5823, 0.5427], ["N", 0.0706, 0.3088, 0.4333], ["Si", 0.7066, 0.7158, 0.101], ["B", 0.8596, 0.7202, 0.5347], ["N", 0.0791, 0.3122, 0.861], ["O", 0.537, 0.0828, 0.385], ["O", 0.6039, 0.6848, 0.3264], ["N", 0.7658, 0.7952, 0.2137], ["B", 0.1958, 0.4648, 0.1456], ["N", 0.259, 0.9652, 0.6581], ["Si", 0.3472, 0.863, 0.716], ["Si", 0.511, 0.1615, 0.496], ["N", 0.7519, 0.0913, 0.7237], ["N", 0.3498, 0.5955, 0.5706], ["B", 0.9952, 0.2241, 0.8337], ["O", 0.4121, 0.2221, 0.9441], ["N", 0.4723, 0.3492, 0.1264], ["N", 0.4447, 0.9278, 0.2379], ["N", 0.9306, 0.4333, 0.019], ["N", 0.7342, 0.7774, 0.9722], ["O", 0.1106, 0.947, 0.8769], ["N", 0.5706, 0.7018, 0.122], ["B", 0.1456, 0.5555, 0.4628], ["Si", 0.3886, 0.8197, 0.3287], ["N", 0.2636, 0.8471, 0.3767], ["O", 0.9924, 0.5928, 0.1542], ["Si", 0.6049, 0.8221, 0.9252], ["B", 0.5371, 0.394, 0.4673], ["B", 0.7124, 0.4049, 0.5909], ["N", 0.6357, 0.9057, 0.8067], ["B", 0.0206, 0.0365, 0.2759], ["B", 0.5995, 0.8903, 0.6964], ["Si", 0.9098, 0.5811, 0.0487], ["N", 0.6466, 0.8864, 0.585], ["O", 0.7246, 0.8876, 0.3779], ["N", 0.7719, 0.6766, 0.4586], ["Si", 0.9816, 0.9744, 0.8207], ["N", 0.3499, 0.7816, 0.071], ["N", 0.091, 0.5519, 0.8997], ["N", 0.4101, 0.6876, 0.2601], ["B", 0.7275, 0.9038, 0.248], ["B", 0.8704, 0.1029, 0.4081], ["O", 0.4835, 0.8441, 0.6717], ["N", 0.1884, 0.425, 0.0311], ["N", 0.1103, 0.1963, 0.1126], ["B", 0.8701, 0.356, 0.0929], ["B", 0.259, 0.6651, 0.5947], ["N", 0.7433, 0.3014, 0.6511], ["B", 0.3593, 0.9498, 0.9101], ["B", 0.847, 0.789, 0.9238], ["N", 0.2097, 0.5833, 0.1827], ["N", 0.0741, 0.8368, 0.6026], ["O", 0.5995, 0.1583, 0.6002], ["O", 0.1468, 0.356, 0.6416], ["N", 0.5477, 0.9151, 0.0192], ["N", 0.6492, 0.435, 0.4908], ["Si", 0.682, 0.5777, 0.5219], ["Si", 0.4315, 0.2234, 0.0847], ["N", 0.3338, 0.6006, 0.9787], ["Si", 0.7438, 0.9996, 0.8366], ["N", 0.9779, 0.199, 0.574], ["B", 0.8697, 0.164, 0.2184], ["B", 0.1152, 0.0595, 0.9036], ["N", 0.3443, 0.8425, 0.8573], ["Si", 0.7653, 0.9317, 0.5126], ["Si", 0.2349, 0.5148, 0.9261], ["Si", 0.7246, 0.7428, 0.3427], ["O", 0.2133, 0.1186, 0.9463], ["B", 0.8767, 0.5257, 0.6248], ["N", 0.2688, 0.2009, 0.7413], ["N", 0.7756, 0.5889, 0.1021], ["B", 0.6925, 0.1854, 0.662], ["B", 0.9702, 0.8967, 0.6064], ["O", 0.7699, 0.388, 0.14], ["B", 0.209, 0.1563, 0.0607], ["Si", 0.0594, 0.4195, 0.9568], ["B", 0.7244, 0.4914, 0.1455], ["O", 0.3964, 0.1224, 0.5583], ["N", 0.8989, 0.2451, 0.1291], ["N", 0.4542, 0.4752, 0.4834], ["O", 0.2685, 0.4288, 0.8197], ["N", 0.991, 0.0718, 0.3891], ["B", 0.0238, 0.65, 0.8702], ["N", 0.9269, 0.6876, 0.9405], ["Si", 0.3328, 0.1541, 0.8596], ["O", 0.3464, 0.9828, 0.0198], ["B", 0.5304, 0.6889, 0.2295], ["N", 0.9638, 0.9951, 0.6795], ["N", 0.923, 0.6389, 0.5987], ["O", 0.6184, 0.4898, 0.199], ["O", 0.0509, 0.7061, 0.7731], ["O", 0.1171, 0.9789, 0.2578], ["Si", 0.5408, 0.7947, 0.5448], ["N", 0.2348, 0.472, 0.4463], ["Si", 0.3251, 0.6577, 0.1387], ["N", 0.1487, 0.6258, 0.5609], ["O", 0.5092, 0.2854, 0.4426], ["N", 0.0683, 0.5369, 0.3675], ["B", 0.189, 0.8662, 0.6251], ["O", 0.1854, 0.1252, 0.5188], ["O", 0.4726, 0.8325, 0.4392], ["B", 0.5444, 0.4172, 0.165], ["Si", 0.028, 0.3348, 0.5759], ["N", 0.7572, 0.5158, 0.6274], ["N", 0.9063, 0.2352, 0.7589], ["Si", 0.2749, 0.1043, 0.6189], ["Si", 0.1904, 0.3278, 0.7662], ["N", 0.5256, 0.12, 0.1289], ["N", 0.1822, 0.3727, 0.227], ["O", 0.7095, 0.0587, 0.9604]]}, "structure_after_r2scan": {"lattice_angstrom": [[12.285, -0.152, 0.065], [-0.152, 11.656, 0.07], [0.065, 0.07, 11.664]], "sites_fractional": [["O", 0.3871, 0.0431, 0.8236], ["Si", 0.0478, 0.6971, 0.6286], ["N", 0.2604, 0.7769, 0.6492], ["Si", 0.6221, 0.0323, 0.0629], ["N", 0.8191, 0.0682, 0.5104], ["N", 0.5592, 0.6542, 0.5731], ["N", 0.2953, 0.2007, 0.1277], ["O", 0.8274, 0.1535, 0.3136], ["N", 0.8747, 0.8442, 0.5435], ["N", 0.6683, 0.0, 0.202], ["Si", 0.1464, 0.4108, 0.3582], ["N", 0.9607, 0.0644, 0.1819], ["Si", 0.5389, 0.0416, 0.2572], ["B", 0.1995, 0.2667, 0.1656], ["B", 0.8576, 0.3205, 0.6955], ["Si", 0.887, 0.112, 0.6503], ["N", 0.0592, 0.7674, 0.2735], ["B", 0.3366, 0.5015, 0.4994], ["N", 0.9266, 0.4149, 0.638], ["Si", 0.4294, 0.9039, 0.0992], ["N", 0.8609, 0.9017, 0.8732], ["Si", 0.1541, 0.8576, 0.3066], ["Si", 0.0693, 0.1665, 0.4689], ["O", 0.5114, 0.7218, 0.892], ["Si", 0.3853, 0.7321, 0.9387], ["Si", 0.0826, 0.6313, 0.2503], ["B", 0.0031, 0.1642, 0.1174], ["N", 0.0155, 0.1084, 0.8772], ["B", 0.4618, 0.5846, 0.5552], ["N", 0.0701, 0.3114, 0.4309], ["Si", 0.7035, 0.7017, 0.1028], ["B", 0.8584, 0.7206, 0.5301], ["N", 0.0767, 0.315, 0.8564], ["O", 0.54, 0.0824, 0.3895], ["O", 0.5971, 0.6831, 0.3318], ["N", 0.7558, 0.7938, 0.2123], ["B", 0.1934, 0.4669, 0.1424], ["N", 0.2545, 0.9722, 0.655], ["Si", 0.3439, 0.8726, 0.7121], ["Si", 0.5131, 0.162, 0.5007], ["N", 0.7541, 0.085, 0.7202], ["N", 0.3485, 0.6026, 0.5737], ["B", 0.9947, 0.2236, 0.8325], ["O", 0.4076, 0.2301, 0.9403], ["N", 0.4675, 0.3564, 0.1263], ["N", 0.4466, 0.9284, 0.2412], ["N", 0.9303, 0.4309, 0.0154], ["N", 0.7291, 0.7653, 0.9705], ["O", 0.1039, 0.9404, 0.8797], ["N", 0.5715, 0.6802, 0.122], ["B", 0.1523, 0.5589, 0.4639], ["Si", 0.3898, 0.8149, 0.33], ["N", 0.2657, 0.8366, 0.3719], ["O", 0.9926, 0.587, 0.1573], ["Si", 0.6042, 0.8159, 0.9284], ["B", 0.5331, 0.3966, 0.4782], ["B", 0.7119, 0.4041, 0.5991], ["N", 0.6374, 0.9023, 0.8088], ["B", 0.0288, 0.0351, 0.2772], ["B", 0.599, 0.8956, 0.6981], ["Si", 0.909, 0.5776, 0.0529], ["N", 0.6463, 0.8883, 0.5854], ["O", 0.7219, 0.8899, 0.3784], ["N", 0.7638, 0.6777, 0.4634], ["Si", 0.9791, 0.9698, 0.825], ["N", 0.3564, 0.7847, 0.0718], ["N", 0.0876, 0.561, 0.8982], ["N", 0.4108, 0.6819, 0.2603], ["B", 0.7215, 0.9049, 0.2465], ["B", 0.8778, 0.101, 0.4055], ["O", 0.4799, 0.8573, 0.6706], ["N", 0.1812, 0.4277, 0.0271], ["N", 0.1157, 0.193, 0.1109], ["B", 0.8733, 0.3457, 0.0867], ["B", 0.257, 0.6674, 0.5996], ["N", 0.7452, 0.2976, 0.6539], ["B", 0.3634, 0.9576, 0.9068], ["B", 0.8406, 0.7843, 0.9259], ["N", 0.2063, 0.5883, 0.1789], ["N", 0.0741, 0.8415, 0.591], ["O", 0.5994, 0.1551, 0.605], ["O", 0.1418, 0.3669, 0.6373], ["N", 0.5499, 0.9132, 0.0206], ["N", 0.6407, 0.4379, 0.5077], ["Si", 0.677, 0.5808, 0.5382], ["Si", 0.4287, 0.2267, 0.0837], ["N", 0.3273, 0.6043, 0.9764], ["Si", 0.7453, 0.9959, 0.8384], ["N", 0.9869, 0.1955, 0.5804], ["B", 0.8792, 0.1503, 0.209], ["B", 0.1142, 0.0561, 0.9016], ["N", 0.3454, 0.8489, 0.856], ["Si", 0.766, 0.9324, 0.5143], ["Si", 0.227, 0.5233, 0.9216], ["Si", 0.7154, 0.742, 0.3453], ["O", 0.2136, 0.114, 0.9422], ["B", 0.8764, 0.5251, 0.6204], ["N", 0.2656, 0.2108, 0.7364], ["N", 0.7788, 0.5784, 0.1106], ["B", 0.695, 0.1799, 0.6619], ["B", 0.9711, 0.8975, 0.6012], ["O", 0.7752, 0.3702, 0.1378], ["B", 0.2109, 0.1531, 0.0587], ["Si", 0.0567, 0.4228, 0.9539], ["B", 0.7311, 0.4741, 0.1513], ["O", 0.3976, 0.1268, 0.5614], ["N", 0.9067, 0.2329, 0.1166], ["N", 0.4511, 0.4756, 0.4958], ["O", 0.2612, 0.4404, 0.8124], ["N", 0.9946, 0.0723, 0.3896], ["B", 0.0172, 0.6554, 0.8689], ["N", 0.9222, 0.6864, 0.9427], ["Si", 0.3296, 0.1622, 0.8547], ["O", 0.3572, 0.9917, 0.0181], ["B", 0.5274, 0.6791, 0.2311], ["N", 0.962, 0.9898, 0.682], ["N", 0.9248, 0.6383, 0.587], ["O", 0.6307, 0.4674, 0.2114], ["O", 0.0371, 0.7144, 0.7681], ["O", 0.1291, 0.9888, 0.2667], ["Si", 0.5386, 0.7971, 0.5493], ["N", 0.2398, 0.4765, 0.4451], ["Si", 0.3245, 0.6582, 0.1387], ["N", 0.1502, 0.6243, 0.5667], ["O", 0.5102, 0.2874, 0.4439], ["N", 0.0766, 0.5402, 0.3694], ["B", 0.1852, 0.8704, 0.6231], ["O", 0.1911, 0.1343, 0.5102], ["O", 0.4679, 0.8284, 0.4436], ["B", 0.5487, 0.4096, 0.17], ["Si", 0.0271, 0.3373, 0.5741], ["N", 0.7605, 0.5166, 0.6355], ["N", 0.9035, 0.2328, 0.7632], ["Si", 0.2747, 0.1133, 0.614], ["Si", 0.1861, 0.3352, 0.7616], ["N", 0.525, 0.1236, 0.1269], ["N", 0.1872, 0.3726, 0.2255], ["O", 0.7103, 0.0613, 0.9602]]}, "run_times": ["r²SCAN and HSE06 on the channel's crystal in our DFT code (8 atoms): 279 s on 16 vCPUs (AMD EPYC).", "melt, quench and vibrations of the glass with PET-MAD, 6 runs (138 atoms): 3,521 to 3,657 s each on 4 vCPUs (AMD EPYC).", "r²SCAN relaxation of the glass in our DFT code, with no result, 2 runs: 239 to 408 s each on 16 vCPUs (AMD EPYC, Intel Xeon).", "r²SCAN relaxation of the glass in our DFT code, 4 runs (138 atoms): 131 to 384 s each on 16 vCPUs (AMD EPYC, Intel Xeon).", "levels of the glass in our DFT code, once with HSE06 and twice with dielectric-dependent PBE0, 4 runs (138 atoms): 196 to 480 s each on 16 vCPUs (AMD EPYC, Intel Xeon).", "melt and quench of the insulator on the channel with PET-MAD, 10 runs (290 atoms): 763 to 4,277 s each on 16 vCPUs (AMD EPYC, Intel Xeon).", "r²SCAN relaxation of the stack in our DFT code, 10 runs (290 atoms): 291 to 980 s each on 16 vCPUs (AMD EPYC, Intel Xeon)."]}